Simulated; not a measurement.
{"formula": "Cr5Mn", "space_group": "C2/m", "property": "altermagnetism and spin splitting", "method": {"name": "r²SCAN", "program": "dft", "known_error": "Its classing of a given order agreed with a second analysis for all 137 antiferromagnets in our tests, so it is as sure as the calculated order and structure."}, "notes": ["The remaining notes are on the crystal's structure and ground state.", "r²SCAN puts the magnetic metals Cr, Fe and Co too low in energy beside many of their compounds, so one that has been made can seem unstable, most of all where that element is among its competing phases.", "r²SCAN can give a metal moments that are too large, or that the real one lacks, and can choose the wrong order.", "r²SCAN's large moments on Cr made several metals' volumes over 5% too large in our tests."], "structure": {"cell": {"a": 9.466, "b": 2.979, "c": 5.969, "beta": 108.37}, "sites": [["Cr", "2a", 0, 0, 0], ["Cr", "4i", 0.3329, 0, 0.6678], ["Cr", "4i", 0.3323, 0, 0.165], ["Mn", "2c", 0, 0, 0.5]], "relaxed_in": "r²SCAN", "starting_structure": "a calculated one from the Alexandria database"}, "values": {"is_altermagnet": false, "largest_spin_moment_within_a_sphere_μB": 3.49}, "ground_state": {"method": "r²SCAN", "program": "dft", "energy_above_hull_meV_per_atom": 26, "magnetic_order": "antiferromagnetic"}, "notes_on_the_results": {"notes": ["In the calculated order, spins are opposed in all of the Cr3–Cr3 pairs at 2.57 Å and in all of the Cr2–Cr3 pairs at 2.58 Å. An element's sites are numbered as they come in the structure. The real crystal's pattern can be another.", "It isn't an altermagnet, since a translation takes one spin's atoms to the other's, which makes the two spins' bands the same at every k-point. None of the orders that were searched is one."]}}